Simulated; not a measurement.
{"formula": "Pb2EuI6", "space_group": "R-3m", "property": "relaxed structure and formation energy", "method": {"name": "r²SCAN+rVV10", "program": "dft", "known_error": "On layered crystals in our tests, it missed measured formation enthalpies by 0.08 eV per atom and volumes by 1.9% on average. Its competing phases and elements may have used any of our builds. Put on one zero, their energies agreed within 0.13 meV per atom in nine of ten, but about one magnetic run in fifty ended in another state."}, "notes": ["A learned potential took the relaxation's first steps, and DFT finished it. No distortion of lower symmetry was looked for, except any that an order of spins or orbitals brings, so the crystal may be unstable against one.", "The values with spin–orbit coupling rest on a further run, with no atom moved and the spins started along c. All the others leave it out. In our tests on four compounds of Pb, formation energies lay 0.12 eV per atom below measured enthalpies on average without the coupling, and 0.03 below with it.", "The hull is built from a list of measured and predicted phases of these elements, in the same method. Most of those were relaxed by a learned potential and then loosely by DFT, which in a few left the potential's cell as it was.", "Without spin–orbit coupling, which lowers free atoms of Tl, Pb, Bi and Po, the cohesive energy is too high.", "A label such as I1 counts that element's sites, in the structure's order.", "Through its 6 I, Pb shares edges with 6 Pb. Through its 6 I, Eu shares edges with 6 Eu.", "Our list of phases has no other structure of this formula, so none was compared.", "r²SCAN can make the volume of a compound of divalent Eu 5% too small.", "With spin–orbit coupling a gap in r²SCAN+rVV10 is usually too narrow, so it needn't be nearer the real one than the gap without.", "r²SCAN+rVV10 can choose the wrong magnetic order, or give one to a crystal that really has none."], "caution": "Some of these results are doubtful; see the notes after them.", "values": {"formation_energy_eV_per_atom": -1.102, "energy_above_hull_meV_per_atom": 4, "cohesive_energy_eV_per_atom": 3.03, "band_gap_eV": 0.44, "gap_is_direct": true, "least_direct_gap_eV": 0.44, "density_g_per_cm3": 5.73, "volume_Å3_per_atom": 42.79, "magnetic_order": "ferromagnetic", "kind_of_order_is_decided_in_this_method": false, "net_moment_μB_per_formula_unit": 7.0, "formation_energy_with_spin_orbit_eV_per_atom": -1.038, "band_gap_with_spin_orbit_eV": 0.0, "dimensions_of_bonding": 2, "is_polar": false, "nearest_neighbours_Å": {"Eu–I": 3.23, "Pb–I": 3.24}, "neighbours": {"Pb": "6 I at 3.24 Å [PbI₆ octahedron]", "Eu": "6 I at 3.23 Å [EuI₆ octahedron]", "I1": "3 Pb at 3.24 Å", "I2": "3 Pb at 3.24 Å", "I3": "3 Eu at 3.23 Å"}, "lowest_mixture_of_other_formulas": [{"formula": "PbI2", "space_group": "P6_3mc", "share_of_atoms": 0.667, "formation_energy_eV_per_atom": -0.732, "structure_is_from": "the Materials Project"}, {"formula": "EuI2", "space_group": "Pnma", "share_of_atoms": 0.333, "formation_energy_eV_per_atom": -1.856, "structure_is_from": "the Materials Project"}], "energy_above_that_mixture_meV_per_atom": 4}, "structure": {"cell": {"a": 4.59, "c": 63.323}, "sites": [["Pb", "6c", 0, 0, 0.4447], ["Eu", "3a", 0, 0, 0], ["I", "6c", 0, 0, 0.0819], ["I", "6c", 0, 0, 0.1926], ["I", "6c", 0, 0, 0.3042]], "relaxed_in": "r²SCAN+rVV10", "before_relaxation": {"source": "a calculated one, made by putting other elements into a structure from the Materials Project or the Crystallography Open Database and relaxing it with the learned potential PET-OMat", "space_group": "R-3m", "cell": {"a": 4.697, "c": 67.423}, "sites": [["Pb", "6c", 0, 0, 0.4445], ["Eu", "3a", 0, 0, 0], ["I", "6c", 0, 0, 0.0836], ["I", "6c", 0, 0, 0.1949], ["I", "6c", 0, 0, 0.3066]]}}, "notes_on_the_results": {"notes": ["The strongest bonds, judged by their lengths, form layers, and the shortest contact between those is I–I at 4.22 Å.", "The formation energy is relative to fcc Pb, distorted bcc Eu (antiferromagnetic in r²SCAN+rVV10) and solid I₂.", "The magnetic order is undecided, since the lowest states are too close to rank with confidence.", "The band gap is direct, at Γ. Both edges of the gap belong to the majority spin. r²SCAN puts europium's filled 4f states too high, so the real gap may be much wider than r²SCAN's.", "With spin–orbit coupling any gap is at most 0.02 eV."]}, "run_times": {"relaxation_and_ground_state": ["r²SCAN+rVV10 single point, 4 runs (9 atoms, spin-polarised): from 11 s (49 k-points, light settings) to 15 s (25 k-points) on 4 vCPUs (AMD EPYC), summing to 50 s.", "r²SCAN+rVV10 single point, 7 runs (spin-polarised): from 9 s (9 atoms, 128 k-points) to 38 s (36 atoms, 64 k-points, light settings) on 16 vCPUs, summing to 2.2 min.", "r²SCAN+rVV10 relaxation, 4 runs (spin-polarised): from 6 s (9 atoms, 49 k-points, 2 steps) to 18 s (18 atoms, 64 k-points, 2 steps) on 16 vCPUs, summing to 47 s.", "r²SCAN+rVV10 single point with band energies, 2 runs (9 atoms, 128 k-points, spin-polarised): 19 s (bands at 8 k-points) and 22 s (bands at 58 k-points) on 16 vCPUs (Intel Xeon).", "r²SCAN+rVV10 single point with band energies (9 atoms, 49 k-points, bands at 10 k-points, spin-polarised): 16 s on 4 vCPUs (AMD EPYC).", "r²SCAN+rVV10+SOC single point with band energies (9 atoms, 49 k-points, bands at 10 k-points): 58 s on 16 vCPUs (Intel Xeon).", "Together these used 79 vCPU-minutes."]}}